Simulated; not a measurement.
{"formula": "GdB2", "space_group": "P6/mmm", "property": "optical response and colour of a metal", "method": {"name": "r²SCAN", "program": "dft", "known_error": "In our tests on 21 metals, its reflectance near 633 nm missed the measured one by 4 percentage points in the median, but by 19 to 28 in copper, TiN and AuAl₂, and in an earlier test by 38 in VN."}, "notes": ["The spectrum is that of independent particles, without local fields or spin–orbit coupling. The free electrons' damping isn't calculated, but taken as 0.1 eV. The transitions between bands are smeared by 0.1 eV, and their lifetimes, which would smooth peaks and dips, are left out.", "A reflectance is a flat surface's at normal incidence, and the colour is that of its mirror reflection in daylight. They and ε are means over polarisations. The film is free-standing and has that mean ε, and the sunlight is AM1.5G. The sphere is far smaller than the wavelength, and a value for a range is a mean over photon energy.", "These are the figures of the magnetic order that is given, and can change much with that order. The plasma energy and colour can be far off if the moments are false. r²SCAN misplaces the f levels of Gd, so the transitions from or to them are unreliable.", "The lowest plasmon is taken as the first energy at which ε₁ rises through zero with an ε₂ under 2, or under 5 if that zero is sharp. The strongest peak of energy loss can lie far higher. Over 8 eV ε₁ often grazes zero, so the plasmon can be many eV wide, and another zero could have counted. Its energy hasn't been tested against measurement.", "The remaining notes are on the crystal's structure and ground state.", "The measured crystal that matches it was made under high pressure, and may be only metastable at normal pressure.", "r²SCAN can choose the wrong magnetic order in a metal."], "values": {"unscreened_plasma_energy_of_free_electrons_eV": 5.07, "least_unscreened_plasma_energy_over_polarisations_eV": 4.94, "polarisation_of_plasmon_and_onset": "none, as they are those of the mean ε", "lowest_plasmon_eV": 17.25, "interband_onset_eV": null, "reflectance_percent": {"450 nm": 38, "550 nm": 36, "633 nm": 38, "650 nm": 38}, "permittivity_at_633_nm": {"ε1": 6.6, "ε2": 11}, "interband_ε2": {"0.5 eV": 0.44, "0.75 eV": 0.92, "1 eV": 2.0, "1.25 eV": 3.2, "1.5 eV": 5.4, "2 eV": 10, "3 eV": 9.8, "5 eV": 7.7}, "colour_CIELAB": {"L*": 67, "a*": 1, "b*": 0, "C*": 1}, "sunlight_absorbed_by_an_opaque_piece_percent": 55, "daylight_through_a_10_nm_film_percent": 40, "width_of_hyperbolic_range_eV": 0.0, "absorption_of_a_small_sphere_in_water_um2_per_um3": {"400 to 700 nm": 14, "700 to 1350 nm": 12}, "mean_interband_ε2_from_800_to_2500_nm": 2.4}, "structure": {"cell": {"a": 3.296, "c": 3.966}, "sites": [["Gd", "1a", 0, 0, 0], ["B", "2d", "1/3", "2/3", 0.5]], "relaxed_in": "r²SCAN", "starting_structure": "a measured one from the Crystallography Open Database"}, "ground_state": {"method": "r²SCAN", "program": "dft", "energy_above_hull_meV_per_atom": 64, "magnetic_order": "ferromagnetic"}, "notes_on_the_results": {"notes": ["The free electrons' plasma energy is 5.07 eV (5.1 across c and 4.9 along c). The mean ε₁ first rises through zero at 1.25 eV, but with an ε₂ of 4.6 that is too damped to count as a plasmon. With such a loss a zero counts only if its width is under a fifth of its energy, and this one's width is 0.31 eV. The lowest zero that is sharp, or has little loss, is the plasmon at 17.25 eV. By axis, the lowest plasmons are: none under 8 eV (a zero at 1.26 eV is too damped) across c and 1.24 eV along c.", "Up to 8 eV, the mean ε₂ of the transitions between bands has a local peak of 11 at 2.8 eV. It is already over 1 at 0.3 eV, the lowest energy that is looked at, so no onset is given. But it falls under 1 higher up. Counting only energies below 5 eV, it stays there longest from 0.38 eV, and that stretch ends at 0.77 eV. A clear window, in which it stays under 1 just above the plasmon, is looked for only where the plasmon lies under 5 eV.", "At 633 nm, depending on the polarisation, it reflects 41% across c and 32% along c, a contrast of 9 points.", "Between 0.5 and 5 eV, a small sphere of it in water absorbs with its most prominent peak at 1.14 eV, where its cross-section for each volume is 32 μm² per μm³ and ε is −3.5 + 2.3i for the polarisation that absorbs most. By 5 eV that cross-section has risen further, to 46. The sphere's plasmon needs ε₁ near −3.5 and a small ε₂."]}, "run_times": {"this_property": ["r²SCAN single point with independent-particle optics (3 atoms, 20×20×20 k-mesh, 25 empty bands, spin-polarised): 6.6 min on 4 vCPUs (AMD EPYC)."]}}